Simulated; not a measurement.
{"formula": "MnSe", "space_group": "P6_3/mmc", "property": "magnetic ground state among collinear orders", "method": {"name": "r²SCAN", "program": "dft", "known_error": "On insulators without a U in our tests, it told rightly whether a magnet has a net moment or is an antiferromagnet in 124 of 135, missed measured ordered moments by 0.4 μB on average, and gave an order to 9 of 22 that really have none. Its competing phases and elements may have used one too. Put on one zero, their energies agreed within 0.13 meV per atom in nine of ten, but about one magnetic run in fifty ended in another state."}, "notes": ["The moments are spins alone, and a site's is that within a sphere whose radius is about 0.4 of its atom's shortest bond.", "A real form can lie above another if it is made at high pressure or temperature. DFT can also misrank two forms, as r²SCAN puts rutile above anatase, and hcp Co above bcc.", "The competing phase MnSe in space group F-43m has its ions in tetrahedra, and isn't the usual form, which is rock salt."], "caution": "Some of these results are doubtful; see the notes after them.", "values": {"magnetic_order": "antiferromagnetic", "kind_of_order_is_decided_in_this_method": true, "net_moment_μB_per_formula_unit": 0.0, "site_moments_μB": {"Mn": [4.33, -4.33]}, "list_of_orders": [{"order": "the ground state's order (spins opposed in all of the Mn–Mn pairs at 3.20 Å, none at 3.86 Å, all at 5.01 Å and none at 6.69 Å)", "energy_meV_per_magnetic_atom": -161}, {"order": "spins opposed in all of the Mn–Mn pairs at 3.20 Å, 2/3 at 3.86 Å, 1/3 at 5.01 Å and 2/3 at 6.69 Å", "energy_meV_per_magnetic_atom": -110}, {"order": "spins opposed in all of the Mn–Mn pairs at 3.20 Å, 2/3 at 3.86 Å, 1/3 at 5.01 Å and 1/3 at 6.69 Å", "energy_meV_per_magnetic_atom": -108}, {"order": "spins opposed in half of the Mn–Mn pairs at 3.20 Å, none at 3.86 Å, half at 5.01 Å and none at 6.69 Å", "energy_meV_per_magnetic_atom": -96}, {"order": "parallel spins", "energy_meV_per_magnetic_atom": 0}]}, "structure": {"cell": {"a": 3.812, "c": 6.272}, "sites": [["Mn", "2a", 0, 0, 0], ["Se", "2c", "1/3", "2/3", 0.25]], "relaxed_in": "r²SCAN", "starting_structure": "a calculated one from the Materials Project"}, "ground_state": {"method": "r²SCAN", "program": "dft", "energy_above_hull_meV_per_atom": 14}, "notes_on_the_results": {"notes": ["By their coarse meshes of k-points, the list's energies can be several meV off.", "The crystal lies 14 meV per atom above another structure of this formula, a measured one (COD 1010117) in space group F-43m.", "Spins are opposed in all of the Mn–Mn pairs at 3.14 Å and in none at 3.81 Å. The spins form alternating (001) layers, 3.1 Å apart.", "This is the lowest state found from seven collinear starts. The list's distances and energies, per Mn, are from rougher runs with fewer k-points, on the structure relaxed from parallel spins. With the two compared states relaxed and with the full k-points, this state lies 179 meV per Mn below parallel spins. The list leaves out further states, from −95 up. In the list, the state at 0 is a metal.", "Without a U, the gap in r²SCAN of a compound with moments on an open d shell can be several times too narrow."]}}